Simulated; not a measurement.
{"formula": "BaRu2Sn2B", "space_group": "P4/mmm", "property": "Bader charges", "method": {"name": "r²SCAN, with Bader's analysis of the density", "program": "our DFT code", "known_error": "In our tests on over 100 crystals, our DFT code's and VASP's mean charges of an element differed by 0.01 e in the median, and by about 0.3 e at most, in perchlorates, where our DFT code's match a calculation with all the electrons."}, "notes": ["A Bader charge is not an oxidation state: in a salt it's usually smaller, and in an alloy it also counts how the atoms share the space.", "Our own script averages the atoms' charges, and gives any maximum of the density on a bond between two like atoms of a non-metal or metalloid to those atoms.", "Electrons between the atoms, as in an electride, count as an atom's unless the density has a maximum there.", "The values leave out spin–orbit coupling."], "values": {"mean_charges_e": {"Ba": 1.2, "Ru": -0.45, "Sn": -0.02, "B": -0.25}, "mean_basin_volumes_Å3": {"Ba": 25.9, "Ru": 18.5, "Sn": 24.8, "B": 10.4}}, "structure": {"cell": {"a": 4.29, "c": 6.687}, "sites": [["Ba", "1a", 0, 0, 0], ["Ru", "2e", 0, 0.5, 0.5], ["Sn", "2h", 0.5, 0.5, 0.2553], ["B", "1b", 0, 0, 0.5]], "relaxed_in": "r²SCAN", "starting_structure": "a calculated one from the Alexandria database"}, "ground_state": {"method": "r²SCAN", "program": "our DFT code", "energy_above_hull_meV_per_atom": 86, "magnetic_order": "none"}, "run_times": {"this_property": ["Our DFT code, r²SCAN single point with Bader charges (6 atoms, 720 k-points): 29 s on 4 vCPUs (Intel Xeon)."]}}